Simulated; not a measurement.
{"formula": "RbZr2(PO4)3", "space_group": "R-3c", "property": "point defect", "of": {"defect": "interstitial Zr"}, "method": {"name": "DD-RSH-CAM supercell at one k-point, with the atoms held where r²SCAN left them after a search in PBEsol, and corrected for its size", "program": "VASP 6.6.1, with our DFT code for the band gap and the permittivities, and pydefect 0.10.1 for the correction"}, "notes": ["Charges from +4 to 0 were calculated, in a supercell of 108 atoms whose images lie 9.6 Å apart. There, at one mean-value k-point, away from Γ, VASP relaxed 16 defect structures with PBEsol, and then, with r²SCAN, the best at each charge that the defect held. A relaxation stops, often at its first step in the second functional, once it is predicted to gain under 4 meV more in the first or 8 meV in the second, and that gain is counted. One that runs out of steps may have up to 50 meV left. The size correction (after Kumagai and Oba) uses a static permittivity of 9.5 to 9.7 by axis.", "VASP then ran DD-RSH-CAM on five of the defect's structures and on the perfect cell, with the atoms held. Those are the states that were stable in r²SCAN or might become so, with any other spin that lay lowest in PBEsol but that neither of the two could hold, and the hybrid hasn't tested any other charge. The valence-band top is the perfect cell's highest level, moved by r²SCAN's step from its k-point to the true top, and the gap of 9.0 eV is DD-RSH-CAM's by our DFT code. DD-RSH-CAM's share of exact exchange falls from 100% at short range to 35% at long range, which is the inverse of the crystal's electronic permittivity, and is half way between at 0.4 Å. Where a band edge is made of d levels whose shell isn't full, DD-RSH-CAM's gap can be far too wide: by 1 to 3 eV in the monoxides from MnO to NiO (Liu et al., 2020, J. Phys.: Condens. Matter 32, 015502). In our tests it is 0.7 eV too wide in TiO₂, whose shell is empty, and in LiCoO₂, whose cobalt has no moment, it is 6.5 eV where HSE06 gives 4.2.", "Each charge's spin was chosen at a k-point that splits degenerate levels, and in PBEsol unless another came close there, so a higher one may be the true one. Only its likeliest places were calculated, so a lower one may have been missed. Only the nearest neighbours are listed, so longer bonds may be left out.", "The remaining notes are on the crystal's structure and ground state.", "The gap in r²SCAN is typically 20 to 30% too narrow, by our tests."], "caution": "Some of these results are doubtful; see the notes after them.", "structure": {"cell": {"a": 8.707, "c": 24.529}, "sites": [["Rb", "6b", 0, 0, 0], ["Zr", "12c", 0, 0, 0.1511], ["P", "18e", 0.2848, 0, 0.25], ["O", "36f", 0.0262, 0.2017, 0.9004], ["O", "36f", 0.0548, 0.2143, 0.2009]], "relaxed_in": "r²SCAN", "starting_structure": "a calculated one from the Materials Cloud three-dimensional crystals database, as copied in the data set Massive Atomic Diversity"}, "values": {"host_band_gap_eV": 8.95, "stable_charges": [4, 3, 2, 1, 0], "further_charges_may_be_stable": true, "transition_levels": [{"charges": "+4/+3", "above_valence_band_eV": 4.07, "below_conduction_band_eV": 4.88}, {"charges": "+3/+2", "above_valence_band_eV": 5.67, "below_conduction_band_eV": 3.29}, {"charges": "+2/+1", "above_valence_band_eV": 6.47, "below_conduction_band_eV": 2.48}, {"charges": "+1/0", "above_valence_band_eV": 7.94, "below_conduction_band_eV": 1.01}]}, "ground_state": {"method": "r²SCAN", "program": "our DFT code", "energy_above_hull_meV_per_atom": 0, "magnetic_order": "none"}, "notes_on_the_results": {"notes": ["As the Fermi level rises through the gap, the defect's charge goes from +4 to +3, then +2, then +1, then 0. (+4/+3) lies 4.07 eV above the valence-band top and 4.88 eV below the conduction-band bottom. (+3/+2) lies 5.67 eV above the valence-band top and 3.29 eV below the conduction-band bottom. (+2/+1) lies 6.47 eV above the valence-band top and 2.48 eV below the conduction-band bottom. (+1/0) lies 7.94 eV above the valence-band top and 1.01 eV below the conduction-band bottom. No negative state was found to be stable in the gap.", "Counting from the valence-band top, the study from r²SCAN's energies, in HSE06's gap of 6.3 eV, has (+4/+3) at 2.88 eV; (+3/+1) at 4.09 eV; (+1/0) at 6.11 eV. That puts (+4/+3) 3.45 eV, (+3/+1) 2.23 eV and (+1/0) 0.21 eV below HSE06's conduction-band bottom.", "At a charge of +4, it has 7 O at 2.14 to 2.29 Å. At a charge of +3, with one unpaired electron and 94% of the atoms' spin on one Zr, it has 7 O at 2.19 to 2.49 Å. At a charge of +2, with two unpaired electrons and 91% of the atoms' spin on one Zr, it has 6 O at 2.28 to 2.36 Å, and one Rb atom has moved 0.7 Å away from it. At a charge of +1, with one unpaired electron and 88% of the atoms' spin on one Zr, it has 5 O at 1.94 to 2.35 Å, and one P atom has moved 1.3 Å away from it. At a charge of 0, it has 6 O at 2.26 to 2.74 Å.", "At a charge of +1, DD-RSH-CAM leaves a force of 1.6 eV/Å, net of any in the perfect cell, on an atom, so that state might gain up to some tenths of an eV by relaxing.", "Where Zr has a partly filled d or f shell, its levels are less sure, since its structures and spins come from semilocal functionals, and a hybrid too can misplace such a shell. No run was made at a negative charge, since the search stops where PBEsol shows no level of the defect's own for more electrons, so such a state isn't ruled out."], "on_the_method": {"known_error": "This sort of defect wasn't checked systematically, but donors' levels deeper than 0.1 eV were 0.4 eV from measured ones on average, and anion vacancies' 0.2 eV."}}, "run_times": {"this_property": ["Our DFT code, r²SCAN DFPT permittivity and Born charges with their ground state (36 atoms, 25 k-points, further k-points of its own for the field's response): 22 s on 16 vCPUs (AMD EPYC).", "Our DFT code, RPA@r²SCAN dielectric matrix at one q-point with its ground state (36 atoms, 1 k-point, 2,240 empty bands, 100 eV screening cutoff): 1.7 min on 16 vCPUs (Intel Xeon).", "Our DFT code, DD-RSH-CAM single point (36 atoms, 16 k-points): 1.9 min on 16 vCPUs (Intel Xeon).", "Our DFT code, DD-RSH-CAM's screened stand-in single point with band energies (36 atoms, 16 k-points, bands at 2 k-points): 3.1 min on 16 vCPUs (Intel Xeon).", "Our DFT code, r²SCAN single point (36 atoms, 25 k-points): 17 s on 4 vCPUs (Intel Xeon).", "Our DFT code, HSE06 single point with band energies (36 atoms, 16 k-points, bands at 2 k-points): 89 s on 16 vCPUs (AMD EPYC).", "Our DFT code, r²SCAN single point with band energies (36 atoms, 50 k-points, bands at 4 k-points): 13 s on 16 vCPUs (Intel Xeon).", "Our DFT code, r²SCAN DFPT Γ-point phonons, permittivity and Born charges with their ground state (36 atoms, 25 k-points, further k-points of its own for the field's response): 81 s on 16 vCPUs (AMD EPYC).", "pydefect, finite-size charge corrections, 23 runs: 2 to 3 s each on 4 vCPUs, summing to 61 s.", "Its runs, timed or not, include those on the perfect crystal, and the semilocal search for the defect's structures."]}}